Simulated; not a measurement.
{"formula": "Ca2PdRuO6", "space_group": "C2/m", "property": "plasma frequency and Fermi velocity", "method": {"name": "r²SCAN", "program": "The DFT code and BoltzTraP2 26.3.1", "known_error": "In our tests on 28 metals, its plasma frequencies missed the measured ones by 13% in the median and were mostly too high, most of all in the magnets Fe and FeSn, at 1.7 and 2.6 times the measured."}, "notes": ["BoltzTraP2 interpolated the bands from 476 irreducible k-points. The sums over the Fermi surface are at 300 K, without spin–orbit coupling. The plasma frequency is Drude's, unscreened. All electrons are taken to have one mean free path λ, which isn't calculated. Correlations that make electrons heavier are left out.", "These are the figures of the magnetic order that is given, and can change much with that order.", "The remaining notes are on the crystal's structure and ground state.", "Without a U, r²SCAN can turn an insulating oxide or halide with moments into a metal.", "r²SCAN can give a metal moments that are too large, or that the real one lacks, and can choose the wrong order."], "caution": "The crystal's structure or ground state is in some doubt; see the notes after the results.", "structure": {"cell": {"a": 9.406, "b": 5.451, "c": 5.539, "beta": 124.98}, "sites": [["Ca", "4i", 0.2487, 0, 0.7309], ["Pd", "2a", 0, 0, 0], ["Ru", "2d", 0, 0.5, 0.5], ["O", "4i", 0.2573, 0, 0.149], ["O", "8j", 0.0632, 0.2527, 0.3227]], "relaxed_in": "r²SCAN", "starting_structure": "a calculated one from the Alexandria database"}, "values": {"plasma_frequency_eV": 2.08, "rms_fermi_velocity_1e5_m_per_s": 4.29, "resistivity_times_mean_free_path_1e-16_ohm_m2": 54.0, "lowest_plasma_frequency_eV": 1.8, "highest_plasma_frequency_eV": 2.27, "resistivity_times_mean_free_path_along_best_axis_1e-16_ohm_m2": 46.9, "resistivity_times_mean_free_path_along_worst_axis_1e-16_ohm_m2": 67.5, "spin_polarisation_of_current_percent": -99}, "ground_state": {"method": "r²SCAN", "program": "dft", "energy_above_hull_meV_per_atom": 65, "magnetic_order": "ferrimagnetic"}, "notes_on_the_results": {"notes": ["The plasma frequency is 2.27 eV at 6° from c, 2.14 along b and 1.80 at 6° from the normal to the bc plane, with a root mean square of 2.08.", "The resistivity times λ is 46.9 × 10⁻¹⁶ Ω m² at 4° from c, 51.5 along b and 67.5 at 4° from the normal to the bc plane, with a harmonic mean of 54.0.", "The mean plasma frequency is 0.11 eV for the majority spin and 2.08 eV for the minority spin, which add in squares. In these sums the two spins have 0.00 and 0.10 states per eV and atom. With one relaxation time, the current's spin polarisation is 99%, in favour of the minority spin.", "The remaining notes are on the crystal's structure and ground state.", "The ground state leaves out spin–orbit coupling, which is strong on Ru, and can change or remove the moments, and with them the order and any gap."]}, "run_times": {"this_property": ["r²SCAN single point with band energies, 3 runs (10 atoms, 864 k-points, spin-polarised): from 22 s (bands at 320 k-points) to 37 s (bands at 476 k-points) on 16 vCPUs (AMD EPYC), summing to 87 s.", "BoltzTraP2, band interpolation and Boltzmann transport, 2 runs (10 atoms, 5 bands): 5 s (205 irreducible k-points) and 5 s (476 irreducible k-points) on 4 vCPUs (AMD EPYC).", "Together these used 24 vCPU-minutes."]}}